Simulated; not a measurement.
{"formula": "Rb6Sn5I6F10", "space_group": "C2/m", "property": "Mössbauer parameters", "of": {"nucleus": "119Sn"}, "method": {"name": "r²SCAN+rVV10", "program": "dft", "known_error": "In our tests its isomer shifts missed 27 measured ones by 0.12 mm/s on average, and its splittings were typically a quarter off, and too large for tin(II)."}, "notes": ["The parameters are for atoms at rest. Velocities are for the γ ray of 23.87 keV. The splitting has the sign of eQVzz, for the excited level's tabulated quadrupole moment Q of −132 mb (Stone, IAEA, INDC(NDS)-0833, 2021). A site's number counts its element's sites in the structure's order.", "The isomer shift is against CaSnO₃ or SnO₂, from the density at the nucleus by a straight line that is fitted to the measured shifts of 27 sites. How well it ranks similar crystals hasn't been tested.", "Spin–orbit coupling is left out, which can move the gradients at and beside Sn and I. In our tests it moved some heavy elements' by next to nothing, and Bi's in Bi₂Se₃ by over half.", "Where the asymmetry is near 1, the signs and Vzz's axis say little.", "The remaining notes are on the crystal's structure and ground state.", "The gap of a halide in r²SCAN+rVV10 is typically 25 to 35% too narrow, by our tests.", "With spin–orbit coupling a gap in r²SCAN+rVV10 is usually too narrow, so it needn't be nearer the real one than the gap without."], "caution": "The crystal's structure or ground state is in some doubt; see the notes after the results.", "values": {"sites": {"Sn1": {"isomer_shift_mm_per_s": 3.97, "quadrupole_splitting_mm_per_s": -0.16, "Vzz_1e21_V_per_m2": 1.69, "asymmetry": 0.81, "Vzz_axis": "along b (towards a neighbouring I)"}, "Sn2": {"isomer_shift_mm_per_s": 3.24, "quadrupole_splitting_mm_per_s": 2.03, "Vzz_1e21_V_per_m2": -24.0, "asymmetry": 0.37, "Vzz_axis": "at 46° to its shortest bond (to F)"}, "Sn3": {"isomer_shift_mm_per_s": 3.33, "quadrupole_splitting_mm_per_s": 2.06, "Vzz_1e21_V_per_m2": -24.1, "asymmetry": 0.42, "Vzz_axis": "at 43° to its shortest bond (to F)"}}, "mean_isomer_shift_mm_per_s": 3.42}, "structure": {"cell": {"a": 20.319, "b": 6.372, "c": 12.493, "beta": 108.79}, "sites": [["Rb", "4i", 0.1089, 0, 0.5678], ["Rb", "4i", 0.2404, 0, 0.3624], ["Rb", "4i", 0.3921, 0, 0.1793], ["Sn", "2a", 0, 0, 0], ["Sn", "4i", 0.2592, 0, 0.8528], ["Sn", "4i", 0.3913, 0, 0.6596], ["I", "2b", 0, 0.5, 0], ["I", "2d", 0, 0.5, 0.5], ["I", "4i", 0.0116, 0, 0.2575], ["I", "4i", 0.1609, 0, 0.0422], ["F", "4i", 0.2958, 0, 0.7093], ["F", "8j", 0.1648, 0.2829, 0.4555], ["F", "8j", 0.1908, 0.2194, 0.757]], "relaxed_in": "r²SCAN+rVV10", "starting_structure": "a calculated one from the Materials Cloud three-dimensional crystals database, as copied in the data set Massive Atomic Diversity"}, "ground_state": {"method": "r²SCAN+rVV10", "program": "dft", "energy_above_hull_meV_per_atom": 0, "magnetic_order": "none"}, "notes_on_the_results": {"notes": ["By Löwdin's projections, Sn1's valence shell holds 1.95 s and 1.70 p electrons, of which the p orbital along the axis of Vzz holds 0.56 electrons, and the two across it 0.57 each on average; Sn2's valence shell holds 1.75 s and 1.30 p electrons, of which the p orbital along the axis of Vzz holds 0.57 electrons, and the two across it 0.37 each on average; Sn3's valence shell holds 1.77 s and 1.28 p electrons, of which the p orbital along the axis of Vzz holds 0.55 electrons, and the two across it 0.37 each on average. These counts move charge from anions to cations, so they compare only between sites with like neighbours, and to about 0.03 electron. In our tests such counts followed large changes of a gradient, but not always those of about 10%. In a few test crystals an s electron was worth about +3.6 mm/s of shift, and a p electron −0.4.", "The remaining notes are on the crystal's structure and ground state.", "The ground state's band edges weren't searched for again with spin–orbit coupling, so its gap with that may be too wide."]}, "run_times": {"this_property": ["r²SCAN+rVV10 single point with electric field gradients (27 atoms, 60 k-points): 21 s on 16 vCPUs (AMD EPYC).", "r²SCAN+rVV10 single point (27 atoms, 60 k-points): 35 s on 16 vCPUs (AMD EPYC).", "Together these used 15 vCPU-minutes."]}}